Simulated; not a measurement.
{"formula": "KNO3", "space_group": "Pnma", "property": "relaxed structure and ground state", "method": {"name": "r²SCANh", "program": "dft", "in_general": "The crystal is relaxed with density functional theory in a plane-wave PAW code, using r²SCANh, a hybrid of r²SCAN with a tenth of exact exchange, with spin. DFT starts from a learned potential's guess (PET-MAD or PET-OMat) where that lies near the starting structure, and from the starting structure too where the guess goes far. A few collinear magnetic orders are tried wherever a moment survives, and the relaxation keeps the starting symmetry unless such an order lowers it. All this is at 0 K, for perfectly ordered crystals, without zero-point energy, spin–orbit coupling, a Hubbard U or long-range dispersion forces. Here r²SCAN relaxes each crystal first and searches its magnetic orders. r²SCANh then relaxes it again on a coarser k-mesh, and its energy is corrected to the usual mesh by the change that r²SCAN shows between the two. That leaves an error of about 2 meV per atom in an insulator, and up to 20 in a metal. Where both functionals give a crystal no moments and a gap of over 0.15 eV, and r²SCAN shows that the coarser mesh displaces its structure, that is corrected in the same way."}, "structure": {"cell": {"a": 6.243, "b": 5.411, "c": 9.177}, "sites": [["K", "4c", 0.2457, 0.25, 0.0836], ["N", "4c", 0.0913, 0.25, 0.7462], ["O", "4c", 0.0949, 0.25, 0.6104], ["O", "8d", 0.0915, 0.0504, 0.8143]], "relaxed_in": "r²SCANh", "starting_structure": "a measured one from the Crystallography Open Database", "before_relaxation": {"space_group": "Pnma", "cell": {"a": 6.431, "b": 5.414, "c": 9.166}, "sites": [["K", "4c", 0.2432, 0.25, 0.0834], ["N", "4c", 0.0848, 0.25, 0.7452], ["O", "4c", 0.0893, 0.25, 0.6098], ["O", "8d", 0.0849, 0.0508, 0.8134]]}}, "values": {"volume_Å3_per_atom": 15.5, "density_g_per_cm3": 2.17, "formation_energy_eV_per_atom": -1.039, "band_gap_eV": 4.61, "least_direct_gap_eV": 4.61, "magnetic_order": "none"}, "measured": ["Measured at 298 K: a = 6.431 Å, b = 5.414 Å and c = 9.166 Å (Nimmo and Lucas, Journal of Physics C Solid State Physics, 1973; COD 9012754). The relaxed volume is 2.9% smaller. In the measured cell, the relaxed fractional coordinates put every atom within 0.05 Å of its measured place."], "notes_on_the_results": {"notes": ["Relaxed KNO₃: space group Pnma, 20 atoms in the primitive cell, 15.50 Å³ per atom, 2.17 g/cm³", "Neighbours: K has 9 O at 2.81 to 2.89 Å. N has 3 O at 1.25 Å. O1 has 1 N at 1.25 Å and 3 K (1 at 2.81 and 2 at 2.89 Å). O2 has 1 N at 1.25 Å and 3 K (1 at 2.82 and 2 at 2.86 Å).", "Formation energy: −1.039 eV per atom, from bcc K (space group Im-3m), N₂ molecules and O₂ molecules.", "Magnetism: no moments.", "r²SCAN had relaxed the crystal to 15.52 Å³ per atom.", "Band gap (r²SCANh): 4.61 eV, direct, at Γ. The nitrate ion also absorbs light near 4.1 eV, by an excitation within the ion, which a band gap leaves out (in water at 303 nm: Holliman et al., 2017, Sci. Rep. 7, 11105). On this structure r²SCAN's gap is 3.57 eV, and direct."]}, "run_times": {"this_calculation": ["r²SCAN single point, 4 runs (20 atoms): from 3 s (12 k-points) to 9 s (120 k-points) on 4 vCPUs (AMD EPYC), summing to 30 s.", "r²SCAN relaxation (20 atoms, 36 k-points, 7 steps): 6 s on 16 vCPUs (AMD EPYC).", "r²SCANh relaxation (20 atoms, 12 k-points, 5 steps): 18 s on 16 vCPUs (AMD EPYC).", "r²SCAN single point with band energies (20 atoms, 36 k-points, bands at 73 k-points): 8 s on 16 vCPUs (AMD EPYC).", "r²SCAN single point with band energies (20 atoms, 36 k-points, bands at 11 k-points): 7 s on 4 vCPUs (AMD EPYC).", "r²SCANh single point (20 atoms, 18 k-points): 7 s on 16 vCPUs (AMD EPYC).", "Together these used 13 vCPU-minutes."]}}